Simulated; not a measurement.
{"formula": "Ru2ZnSi", "space_group": "Cmcm", "property": "relaxed structure and formation energy", "method": {"name": "r²SCAN", "program": "dft", "known_error": "On alloys and other crystals with few anions or none in our tests, it missed measured formation enthalpies by 0.05 eV per atom and volumes by 1.5% on average. Its competing phases and elements may have used any of our builds. Put on one zero, their energies agreed within 0.13 meV per atom in nine of ten, but about one magnetic run in fifty ended in another state."}, "notes": ["A learned potential took the relaxation's first steps, and DFT finished it. No distortion of lower symmetry was looked for, except any that an order of spins or orbitals brings, so the crystal may be unstable against one.", "The hull is built from a list of measured and predicted phases of these elements, in the same method. Most of those were relaxed by a learned potential and then loosely by DFT, which in a few left the potential's cell as it was.", "In our tests the cohesive energies of 22 transition metals missed by 0.4 eV per atom on average, and a compound carries its elements' errors in proportion.", "The states at the Fermi level are averaged over about 0.1 eV.", "The formation energy is relative to hcp Ru, hcp Zn and diamond Si."], "structure": {"cell": {"a": 6.014, "b": 8.346, "c": 4.087}, "sites": [["Ru", "8g", 0.2302, 0.126, 0.25], ["Zn", "4c", 0, 0.3886, 0.25], ["Si", "4c", 0, 0.8591, 0.25]], "relaxed_in": "r²SCAN", "before_relaxation": {"source": "a calculated one from the Alexandria database", "space_group": "Cmcm", "cell": {"a": 6.098, "b": 8.414, "c": 4.121}, "sites": [["Ru", "8g", 0.2288, 0.1267, 0.25], ["Zn", "4c", 0, 0.3902, 0.25], ["Si", "4c", 0, 0.859, 0.25]]}}, "values": {"formation_energy_eV_per_atom": -0.373, "energy_above_hull_meV_per_atom": 32, "cohesive_energy_eV_per_atom": 5.06, "band_gap_eV": 0.0, "states_at_fermi_level_per_eV_per_atom": 0.82, "unenhanced_sommerfeld_coefficient_mJ_per_K2_per_mol_of_atoms": 1.94, "density_g_per_cm3": 9.57, "volume_Å3_per_atom": 12.82, "magnetic_order": "none", "dimensions_of_bonding": 3, "is_polar": false, "nearest_neighbours_Å": {"Ru–Si": 2.47, "Ru–Zn": 2.56}, "neighbours": {"Ru": "4 Si (2 at 2.47, 1 at 2.53 and 1 at 2.62 Å), 4 Zn (1 at 2.56, 1 at 2.59 and 2 at 2.61 Å) and 5 Ru (1 at 2.77, 2 at 2.92 and 2 at 2.93 Å)", "Zn": "8 Ru (2 at 2.56, 2 at 2.59 and 4 at 2.61 Å), 2 Zn at 2.76 Å and 4 Si (2 at 2.91 and 2 at 3.02 Å)", "Si": "8 Ru (4 at 2.47, 2 at 2.53 and 2 at 2.62 Å) and 4 Zn (2 at 2.91 and 2 at 3.02 Å)"}, "shortest_distances_of_other_pairs_Å": {"Si–Si": 3.12}, "lowest_mixture_of_other_formulas": [{"formula": "Ru6ZnSi5", "space_group": "Immm", "share_of_atoms": 0.6, "formation_energy_eV_per_atom": -0.598, "structure_is_by_analogy": true}, {"formula": "RuZn3", "space_group": "I4/mmm", "share_of_atoms": 0.267, "formation_energy_eV_per_atom": -0.175, "structure_is_from": "the Materials Project"}, {"formula": "Ru", "share_of_atoms": 0.133}], "energy_above_that_mixture_meV_per_atom": 32}, "notes_on_the_results": {"notes": ["Another structure of this formula, one built by analogy with a form of Ru₂BeSi, in space group Fm-3m, lies 7 meV per atom above the crystal.", "No lower state came from starting with parallel or opposed spins."]}, "run_times": {"relaxation_and_ground_state": ["The learned potential PET-MAD, first guess at the structure, which DFT may not use (8 atoms): 8 s on 4 vCPUs (AMD EPYC).", "r²SCAN single point, 11 runs: from 6 s (8 atoms, 288 k-points, light settings) to 20 s (16 atoms, 144 k-points, spin-polarised, light settings) on 4 vCPUs (Intel Xeon), summing to 2.5 min.", "r²SCAN relaxation (8 atoms, 360 k-points, 6 steps): 6 s on 16 vCPUs (Intel Xeon).", "r²SCAN single point with band energies (8 atoms, 420 k-points, bands at 346 k-points): 6 s on 16 vCPUs (AMD EPYC).", "Together these used 14 vCPU-minutes."]}}